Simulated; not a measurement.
{"formula": "Cs2ZnSn3Se8", "space_group": "P2_12_12_1", "property": "a calculation that gave no result", "of": "relaxed structure and ground state", "method": {"name": "HSE06", "program": "VASP 6.6.1", "in_general": "The crystal is relaxed with density functional theory in VASP, a plane-wave PAW code, using HSE06, a hybrid functional with a quarter of exact exchange at short range, with spin. DFT starts from a learned potential's guess (PET-MAD or PET-OMat) where that lies near the starting structure, and from the starting structure too where the guess goes far. A few collinear magnetic orders are tried wherever a moment survives, and the relaxation keeps the starting symmetry unless such an order lowers it. All this is at 0 K, for perfectly ordered crystals, without zero-point energy, spin–orbit coupling, a Hubbard U or long-range dispersion forces. VASP gives the energies, forces and stresses, and our own optimiser moves the atoms and the cell, with the stress corrected for the finite cutoff."}, "notes": ["Its times may leave out other runs that it had begun."], "structure": {"relaxed_in": null, "starting_structure": "a measured one from the Crystallography Open Database", "before_relaxation": {"space_group": "P2_12_12_1", "cell": {"a": 7.815, "b": 12.653, "c": 18.375}, "sites": [["Cs", "4a", 0.2308, 0.1818, 0.1561], ["Cs", "4a", 0.2489, 0.1285, 0.5534], ["Zn", "4a", 0.015, 0.9987, 0.3469], ["Sn", "4a", 0.0018, 0.4866, 0.6508], ["Sn", "4a", 0.2285, 0.4298, 0.9851], ["Sn", "4a", 0.2385, 0.4483, 0.3186], ["Se", "4a", 0.0099, 0.1189, 0.9552], ["Se", "4a", 0.0125, 0.1146, 0.7405], ["Se", "4a", 0.0327, 0.8893, 0.2356], ["Se", "4a", 0.0377, 0.8777, 0.4527], ["Se", "4a", 0.2321, 0.62, 0.1561], ["Se", "4a", 0.2399, 0.357, 0.8555], ["Se", "4a", 0.2422, 0.6245, 0.9492], ["Se", "4a", 0.2482, 0.1313, 0.3517]]}}, "notes_on_the_results": {"notes": ["The cell is over our size limit for HSE06 in VASP, which counts its volume, electrons and k-points."]}, "run_times": {"this_calculation": ["The learned potential PET-MAD, first guess at the structure, which DFT may not use (56 atoms): 26 s on 4 vCPUs (AMD EPYC).", "VASP, r²SCAN single point, 3 runs (56 atoms): from 27 min (4 k-points, spin-polarised, light settings) to 38 min (12 k-points) on 16 vCPUs (AMD EPYC), summing to 97 min.", "The learned potential PET-OMat, finite-difference Hessian to precondition DFT's relaxation, 2 runs (56 atoms): 22 to 25 s each on 4 vCPUs.", "VASP, r²SCAN relaxation, 2 runs (56 atoms, 4 k-points): 78 min (3 steps) and 2.0 h (7 steps) on 16 vCPUs (AMD EPYC).", "Together these used 78 vCPU-hours."]}}